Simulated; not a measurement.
{"formula": "La11Mn3C18", "space_group": "R-3", "property": "band gap", "method": {"name": "HSE06, without phonons or spin–orbit coupling, but for the values that name the coupling", "program": "dft", "known_error": "In our tests on eight compounds of Cr, Fe, Co or Ni without moments, HSE06's gap was always wider than the measured one, by 0.5 to 2.3 eV, about as much as it lay above plain r²SCAN's."}, "notes": ["HSE06's band edges were sought on its k-mesh, at points where the ground state's bands lie at or near their edges, and where its own levels pointed to a narrower gap. So a place that symmetry doesn't fix is usually taken from those bands, and is only rough.", "Coordinates of k are in the reciprocal axes of the conventional cell."], "structure": {"cell": {"a": 15.227, "c": 15.966}, "sites": [["La", "6c", 0, 0, 0.1348], ["La", "6c", 0, 0, 0.3615], ["La", "18f", 0.0843, 0.2417, 0.419], ["La", "18f", 0.0889, 0.5151, 0.7474], ["La", "18f", 0.0899, 0.2421, 0.7512], ["Mn", "18f", 0.0039, 0.3285, 0.2498], ["C", "18f", 0.0434, 0.2477, 0.5849], ["C", "18f", 0.0471, 0.2387, 0.2492], ["C", "18f", 0.0486, 0.2532, 0.9164], ["C", "18f", 0.0661, 0.1611, 0.2489], ["C", "18f", 0.0823, 0.1873, 0.9163], ["C", "18f", 0.0841, 0.1877, 0.5849]], "relaxed_in": "r²SCAN", "starting_structure": "a measured one from the Crystallography Open Database"}, "values": {"band_gap_eV": 0.77, "gap_type": "indirect", "valence_top_at": "near k = (0.09, 0.02, 0.51)", "conduction_bottom_at": "Γ", "least_direct_gap_eV": 0.88, "least_direct_gap_at": "near k = (0.09, −0.06, 0.28)", "band_gap_with_spin_orbit_eV": 0.77}, "ground_state": {"method": "r²SCAN", "program": "dft", "energy_above_hull_meV_per_atom": 0, "band_gap_eV": 0.5, "magnetic_order": "none"}, "notes_on_the_results": {"notes": ["At their nearest, the two edges' k-points lie 0.20 Å⁻¹ apart.", "Spin–orbit coupling doesn't change the gap in r²SCAN on this structure, and so is taken not to change HSE06's."]}, "run_times": {"this_property": ["HSE06 single point with band energies (64 atoms, 2×2×2 k-mesh, bands at 2 k-points): 56 s on 32 vCPUs (AMD EPYC).", "r²SCAN+SOC single point with band energies (64 atoms, 3×3×3 k-mesh, with a search for the band edges over many further k-points): 2.3 min on 16 vCPUs (AMD EPYC).", "Together these used 67 vCPU-minutes.", "Of these, the runs added for a study of the band edges with spin–orbit coupling (methods run: r²SCAN+SOC) used 37 vCPU-minutes.", "A calculation may also rest on runs that weren't added for it."]}}